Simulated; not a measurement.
{"formula": "TaNb6Sb", "space_group": "Pm-3", "property": "relaxed structure and formation energy", "method": {"name": "r²SCAN", "program": "dft", "known_error": "On alloys and other crystals with few anions or none in our tests, it missed measured formation enthalpies by 0.05 eV per atom and volumes by 1.5% on average. Its competing phases and elements may have used any of our builds. Put on one zero, their energies agreed within 0.13 meV per atom in nine of ten, but about one magnetic run in fifty ended in another state."}, "notes": ["A learned potential took the relaxation's first steps, and DFT finished it. No distortion of lower symmetry was looked for, except any that an order of spins or orbitals brings, so the crystal may be unstable against one.", "The values with spin–orbit coupling rest on a further run, with no atom moved. All the others leave it out.", "The hull is built from a list of measured and predicted phases of these elements, in the same method. Most of those were relaxed by a learned potential and then loosely by DFT, which in a few left the potential's cell as it was.", "In our tests the cohesive energies of 22 transition metals missed by 0.4 eV per atom on average, and a compound carries its elements' errors in proportion.", "The states at the Fermi level are averaged over about 0.1 eV.", "The formation energy is relative to bcc Ta, bcc Nb and rhombohedral Sb.", "Our list of phases has no other structure of this formula, so none was compared."], "values": {"formation_energy_eV_per_atom": -0.2, "energy_above_hull_meV_per_atom": 0, "cohesive_energy_eV_per_atom": 6.34, "band_gap_eV": 0.0, "states_at_fermi_level_per_eV_per_atom": 0.44, "unenhanced_sommerfeld_coefficient_mJ_per_K2_per_mol_of_atoms": 1.03, "density_g_per_cm3": 9.69, "volume_Å3_per_atom": 18.43, "magnetic_order": "none", "formation_energy_with_spin_orbit_eV_per_atom": -0.202, "band_gap_with_spin_orbit_eV": 0.0, "states_at_fermi_level_with_spin_orbit_per_eV_per_atom": 0.44, "dimensions_of_bonding": 3, "is_polar": false, "nearest_neighbours_Å": {"Nb–Nb": 2.57, "Ta–Nb": 2.94, "Nb–Sb": 2.97}, "neighbours": {"Ta": "12 Nb at 2.94 Å [distorted icosahedron]", "Nb": "10 Nb (1 at 2.57, 1 at 2.71 and 8 at 3.24 Å), 2 Ta at 2.94 Å and 2 Sb at 2.97 Å", "Sb": "12 Nb at 2.97 Å [icosahedron]"}, "lowest_mixture_of_other_formulas": [{"formula": "TaNb12Sb3", "space_group": "Pmmm", "share_of_atoms": 0.667, "formation_energy_eV_per_atom": -0.282, "structure_is_by_analogy": true}, {"formula": "Ta3Nb13", "space_group": "Amm2", "share_of_atoms": 0.235, "formation_energy_eV_per_atom": -0.003, "structure_is_from": "Alexandria"}, {"formula": "Ta2Nb3", "space_group": "C2/m", "share_of_atoms": 0.098, "formation_energy_eV_per_atom": -0.005, "structure_is_by_analogy": true}], "energy_above_that_mixture_meV_per_atom": -11}, "structure": {"cell": {"a": 5.283}, "sites": [["Ta", "1a", 0, 0, 0], ["Nb", "6f", 0.2436, 0, 0.5], ["Sb", "1b", 0.5, 0.5, 0.5]], "relaxed_in": "r²SCAN", "before_relaxation": {"source": "a guess, made by putting other elements into another crystal's structure, and relaxing or resizing it with learned potentials", "space_group": "Pm-3", "cell": {"a": 5.31}, "sites": [["Ta", "1a", 0, 0, 0], ["Nb", "6f", 0.243, 0, 0.5], ["Sb", "1b", 0.5, 0.5, 0.5]]}}, "notes_on_the_results": {"notes": ["The relaxed crystal is itself among the listed phases, one built by analogy with a form of TaNb₆Sn.", "No lower state came from starting with parallel spins."]}, "run_times": {"relaxation_and_ground_state": ["The learned potential PET-MAD, first guess at the structure, which DFT may not use (8 atoms): 10 s on 4 vCPUs (Intel Xeon).", "r²SCAN single point, 5 runs (8 atoms): from 6 s (250 k-points, light settings) to 10 s (250 k-points, spin-polarised, light settings) on 4 vCPUs (AMD EPYC), summing to 43 s.", "r²SCAN relaxation (8 atoms, 250 k-points, 5 steps): 10 s on 4 vCPUs (AMD EPYC).", "r²SCAN single point with band energies (8 atoms, 432 k-points, bands at 98 k-points): 15 s on 4 vCPUs (AMD EPYC).", "r²SCAN single point with density of states (8 atoms, 128 k-points, 1,024-point k-mesh for the density of states): 10 s on 4 vCPUs (AMD EPYC).", "r²SCAN+SOC single point with density of states (8 atoms, 128 k-points, 1,024-point k-mesh for the density of states): 12 s on 16 vCPUs (AMD EPYC).", "Together these used 9.1 vCPU-minutes."]}}